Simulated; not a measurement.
{"formula": "Rb2IrBr5Cl", "space_group": "I4mm", "property": "band gap", "method": {"name": "HSE06, without phonons or spin–orbit coupling", "program": "dft", "known_error": "In our one test on a magnet of a 4d or 5d metal HSE06's gap was about 2 eV wider than the measured one, and in 44 magnetic insulators of 3d metals it missed by 0.7 eV on average."}, "notes": ["The least direct gap is taken within one spin.", "HSE06 with spin–orbit coupling isn't set up here for magnets.", "Spin–orbit coupling, which is left out, may change this gap.", "An atomic sphere holds only a third to three quarters of a 4d or 5d ion's spin.", "Coordinates of k are in the reciprocal axes of the conventional cell.", "The remaining notes are on the crystal's structure and ground state.", "Without a U, r²SCAN+rVV10 can turn an insulating oxide or halide with moments into a metal.", "The magnetic orders were compared without spin–orbit coupling, which is strong on Ir, and can change which is lowest.", "r²SCAN+rVV10 can give a metal moments that are too large, or that the real one lacks, and can choose the wrong order."], "caution": "Some of these results are doubtful; see the notes after them.", "structure": {"cell": {"a": 7.221, "c": 10.21}, "sites": [["Rb", "4b", 0, 0.5, 0], ["Ir", "2a", 0, 0, 0.2501], ["Br", "2a", 0, 0, 0.0085], ["Br", "8c", 0.2426, 0.2426, 0.2501], ["Cl", "2a", 0, 0, 0.48]], "relaxed_in": "r²SCAN+rVV10", "starting_structure": "a calculated one from the Alexandria database"}, "values": {"band_gap_eV": 0.81, "gap_type": "indirect", "valence_top_at": "zone-boundary point k = (0.5, 0.5, 0)", "conduction_bottom_at": "Γ", "least_direct_gap_eV": 0.98, "least_direct_gap_at": "Γ", "band_gap_with_spin_orbit_eV": null, "sizes_of_the_largest_moments_within_atomic_spheres_μB": {"Ir": 0.61}}, "ground_state": {"method": "r²SCAN+rVV10", "program": "dft", "energy_above_hull_meV_per_atom": 3, "band_gap_eV": 0.0, "band_gap_with_spin_orbit_eV": 0.0, "magnetic_order": "ferromagnetic"}, "notes_on_the_results": {"notes": ["Both edges belong to the minority spin.", "HSE06's state is the lower of two that were found with the d or f orbitals filled differently, by 5 meV per atom.", "The structure was relaxed as a metal's, since r²SCAN+rVV10 leaves it no gap.", "The remaining notes are on the crystal's structure and ground state.", "The Ir ions lie on a symmetry axis and, by a rough count from the net moment, may have their d level partly filled. Uniform strains that split it led to no clearly lower state, but no run started from a Jahn–Teller distortion that alternates from ion to ion. So r²SCAN+rVV10 could have missed a gap that needs such a distortion, or an order of the orbitals or charges.", "Spin–orbit coupling takes the ground state's density of states at the Fermi level from 0.61 to 0.43 per eV per atom. So large a change may come from a sharp peak, and is then unreliable.", "Spin–orbit coupling takes the ground state's largest spin moment from 0.50 to 0.25 μB."]}, "run_times": {"this_property": ["HSE06 single point with band energies (9 atoms, 75 k-points, bands at 6 k-points, spin-polarised): 52 s on 16 vCPUs (AMD EPYC).", "HSE06 single point with band energies, 2 runs (9 atoms, 75 k-points, spin-polarised): 74 s (bands at 6 k-points) and 2.3 min (bands at 8 k-points) on 32 vCPUs (Intel Xeon).", "PBEsol+U single point, 3 runs (9 atoms, 2×2×2 k-mesh, spin-polarised): 5 to 10 s each on 4 vCPUs (Intel Xeon), summing to 22 s.", "PBEsol+U search for the lowest filling of the orbitals (9 atoms, 2×2×2 k-mesh, spin-polarised, light settings): 7 s on 4 vCPUs (Intel Xeon).", "PBEsol+U single point (9 atoms, 2×2×2 k-mesh, spin-polarised): 9 s on 4 vCPUs (Intel Xeon).", "Together these used 2.2 vCPU-hours."]}}